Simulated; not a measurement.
{"formula": "TlI", "space_group": "Pm-3m", "property": "relaxed structure and ground state", "method": {"name": "HSEsol", "program": "dft", "in_general": "The crystal is relaxed with density functional theory in a plane-wave PAW code, using HSEsol, a hybrid of PBEsol with a quarter of exact exchange at short range, with spin. DFT starts from a learned potential's guess (PET-MAD or PET-OMat) where that lies near the starting structure, and from the starting structure too where the guess goes far. A few collinear magnetic orders are tried wherever a moment survives, and the relaxation keeps the starting symmetry unless such an order lowers it. All this is at 0 K, for perfectly ordered crystals, without zero-point energy, spin–orbit coupling, a Hubbard U or long-range dispersion forces. Here r²SCAN relaxes each crystal first and searches its magnetic orders. HSEsol then relaxes it again on a coarser k-mesh, and its energy is corrected to the usual mesh by the change that r²SCAN shows between the two. In HSE06, where we tested it, that leaves an error of about 2 meV per atom in an insulator, and up to 20 in a metal. Where both functionals give a crystal no moments and a gap of over 0.15 eV, and r²SCAN shows that the coarser mesh displaces its structure, that is corrected in the same way.", "caveats": ["Spin–orbit coupling, which is left out, may narrow this gap. In our tests on 202 insulators with thallium, pooled over methods from PBE and r²SCAN to hybrids and G₀W₀, it took 0.15 eV off the gap in the median, and up to 1.0.", "HSEsol keeps HSE06's screening length, which HSE06's authors chose partly by its agreement with 13 solids' measured band gaps, and this crystal may have been among them."]}, "structure": {"cell": {"a": 4.155}, "sites": [["Tl", "1a", 0, 0, 0], ["I", "1b", 0.5, 0.5, 0.5]], "relaxed_in": "HSEsol", "starting_structure": "a calculated one from the Materials Project", "before_relaxation": {"space_group": "Pm-3m", "cell": {"a": 4.238}, "sites": [["Tl", "1a", 0, 0, 0], ["I", "1b", 0.5, 0.5, 0.5]]}}, "values": {"volume_Å3_per_atom": 35.85, "density_g_per_cm3": 7.67, "formation_energy_eV_per_atom": -0.653, "band_gap_eV": 2.0, "least_direct_gap_eV": 2.41, "magnetic_order": "none"}, "notes_on_the_results": {"notes": ["Relaxed TlI: space group Pm-3m, 2 atoms in the primitive cell, 35.85 Å³ per atom, 7.67 g/cm³", "Neighbours: Tl has 8 I at 3.60 Å [TlI₈ cube]. I has 8 Tl at 3.60 Å.", "Formation energy: −0.653 eV per atom, from hcp Tl (space group P6_3/mmc) and solid I₂ (space group Cmce).", "Magnetism: no moments.", "r²SCAN had relaxed the crystal to 38.24 Å³ per atom.", "Band gap (HSEsol): 2.00 eV, indirect, from X to R. The least direct gap is 2.41 eV, at X. Spin–orbit coupling, which is left out, may narrow this gap. In our tests on 202 insulators with thallium, pooled over methods from PBE and r²SCAN to hybrids and G₀W₀, it took 0.15 eV off the gap in the median, and up to 1.0. On this structure r²SCAN's gap is 1.84 eV, from a point near k = (0.18, 0.18, 0.16) to R, and its least direct gap is 2.35 eV. Here k is in the reciprocal axes of the conventional cell."]}, "run_times": {"this_calculation": ["r²SCAN single point, 3 runs (2 atoms): from 4 s (54 k-points) to 8 s (9×9×9 k-mesh) on 4 vCPUs (Intel Xeon), summing to 18 s.", "r²SCAN relaxation, 2 runs (2 atoms, 4 steps): 7 s (500 k-points) and 15 s (108 k-points) on 4 vCPUs (Intel Xeon).", "HSEsol relaxation (2 atoms, 54 k-points, 5 steps): 12 s on 16 vCPUs (Intel Xeon).", "r²SCAN single point with band energies, 3 runs (2 atoms, 128 k-points): from 2 s (bands at 50 k-points) to 3 s (bands at 23 k-points) on 4 vCPUs (Intel Xeon), summing to 7 s.", "HSEsol single point with band energies (2 atoms, 128 k-points, bands at 2 k-points): 28 s on 16 vCPUs (Intel Xeon).", "Together these used 14 vCPU-minutes."]}}